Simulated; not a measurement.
{"formula": "Cs2NaSb", "space_group": "P6_3/mmc", "property": "Bader charges", "method": {"name": "r²SCAN+rVV10, with Bader's analysis of the density", "program": "our DFT code", "known_error": "In our tests on over 100 crystals, our DFT code's and VASP's mean charges of an element differed by 0.01 e in the median, and by about 0.3 e at most, in perchlorates, where our DFT code's match a calculation with all the electrons."}, "notes": ["A Bader charge is not an oxidation state: in a salt it's usually smaller, and in an alloy it also counts how the atoms share the space.", "Our own script averages the atoms' charges, and gives any maximum of the density on a bond between two like atoms of a non-metal or metalloid to those atoms.", "The values leave out spin–orbit coupling.", "The remaining notes are on the crystal's structure and ground state.", "Without spin–orbit coupling, a narrow gap in r²SCAN+rVV10 of a compound of Sb, Te, Hg or Tl can be too wide as well as too narrow.", "With spin–orbit coupling a gap in r²SCAN+rVV10 is usually too narrow, so it needn't be nearer the real one than the gap without."], "structure": {"cell": {"a": 5.76, "c": 12.361}, "sites": [["Cs", "4f", "1/3", "2/3", 0.5858], ["Na", "2b", 0, 0, 0.25], ["Sb", "2c", "1/3", "2/3", 0.25]], "relaxed_in": "r²SCAN+rVV10", "starting_structure": "a calculated one, made by putting other elements into a structure from the Materials Project or the Crystallography Open Database and relaxing it with the learned potential PET-OMat"}, "values": {"mean_charges_e": {"Cs": 0.62, "Na": 0.75, "Sb": -2.0}, "mean_basin_volumes_Å3": {"Cs": 43.3, "Na": 14.4, "Sb": 72.8}}, "ground_state": {"method": "r²SCAN+rVV10", "program": "our DFT code", "energy_above_hull_meV_per_atom": 0, "magnetic_order": "none"}, "notes_on_the_results": {"notes": ["The basins leave out 2% of the cell, where the density is under 0.001 electrons per bohr³."]}, "run_times": {"this_property": ["Our DFT code, r²SCAN+rVV10 single point with Bader charges (8 atoms, 147 k-points): 18 s on 4 vCPUs (Intel Xeon)."]}}